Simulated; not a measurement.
{"step": "CH2OH* → CHOH* + H*", "face": "ZrSi₂(021)", "about": "Part of a network of reactions for the thermal atomic layer deposition of ZrSi2 on itself. The slab was cut from the crystal at rev-vdW-DF2's lattice (a = 3.698, b = 14.789, c = 3.674 Å), and is 8.9 Å thick, with its lowest 56% of atoms held and Si outermost. In rev-vdW-DF2 it had the lowest surface energy, by only 2.8%, of 36 endings of 9 low-index faces that aren't polar, each in its smallest cell, at chemical potentials midway between those of the film's equilibria with its two neighbouring solids. In rev-vdW-DF2's tests of this slab with Cl, CO and an adatom, a finer k-mesh than the energies' moved an energy of adsorption by up to 0.02 eV (1.3%), a wider cell (where the site was the same) by 0.03 eV (2.3%), and more held layers by 0.10 eV (7.1%), where the percentages are of those energies' mean size. By rev-vdW-DF2's static energies this ending would take up more Si even at the film's Si-poor limit, so a lone fragment here binds to a face that would probably be partly covered.", "method": "Plane-wave PAW DFT in our DFT code. rev-vdW-DF2 made the structures and vibrations, from starts that learned potentials proposed, and r²SCAN+rVV10, optB88-vdW and RPBE are single points on those structures. optB88-vdW is close kin to rev-vdW-DF2, so their agreement shows little, and RPBE has no dispersion, so it binds large fragments too weakly. A star marks what is adsorbed. Each fragment is alone in its cell on a clean face, where a film that grows is crowded and rough. Energies are electronic, with no zero-point energy unless they say so. The slab is Zr18Si36, with its lowest 30 atoms held, in a cell of 0.92 nm² by 25 Å, with a dipole correction. Its k-mesh is 2×2 shifted for structures and 3×3 for energies, which are extrapolated from a Gaussian smearing of 0.2 eV. Each energy had a search for lower electronic states. rev-vdW-DF2's also tested for a magnet, and the other methods have spin only where it found one. Wavenumbers are with the slab held still, so by the reduced mass the stretch of a bond to one of its atoms is too low, by up to about half where that atom is much the lighter. Reactants and products are each at their lowest found, and apart, from runs that aren't among those timed here. Atoms count as bonded within 1.22 times the sum of their covalent radii plus 0.1 Å, and hollows of different stacking aren't told apart.", "search": "The learned potential PET-MAD began 18 scans and 40 guesses with the bonds half made, and refined the lowest, which it also tried at 24 other places. Another learned potential climbed from 32 copies of the lowest tops. DFT tried 2 of the lowest paths, and a lower one may exist. Moves between sites and conformers are taken to be faster than the step. One calculator jumped between all these structures, which is the likely cause of any warning on its trajectory's energy.", "known_errors": ["Against 15 barriers of small molecules on Ru, Rh, Ir and NiAl, derived from measurements (three are those of functionals that match molecular beams, one of them RPBE), the mean absolute error was 0.41 eV (46% of the mean size) in rev-vdW-DF2, 0.50 (55%) in r²SCAN+rVV10, 0.35 (39%) in optB88-vdW and 0.16 (18%) in RPBE. On average rev-vdW-DF2 put the 7 from the gas 0.56 eV (77%) too low, the 5 splittings on the surface 0.29 eV (31%) too low and the 3 recombinations 0.28 eV (22%) too high. In rev-vdW-DF2, 29 differences between them of over 0.2 eV (0.87 on average) were 58% off, and 86% had the right sign. So rev-vdW-DF2 missed our pass mark (0.2 eV and 25%, with differences under 50% off and 85% right in sign). RPBE met it. Trends between faces are barely tested. No measured case had a halogen, a precursor or a large ligand, or was on Mo or a silicide.", "A random 162 steps were searched again on PET-MAD alone, about three times as hard and from another seed. In rev-vdW-DF2 its top was over 0.1 eV lower (about 14% of a typical barrier) in 24, and that much higher in 11. Only 10 of the lower ones were converged saddles that lead to the products, and those were at most 0.5 eV lower.", "As a test of the program alone, VASP made r²SCAN+rVV10 single points on the same structures for 1099 steps of smaller fragments without spin. Its barriers differed from our DFT code's by a mean 0.004 eV (0.6% of their mean size), and by at most 0.03."], "outcome": "The top is a saddle that was converged on DFT's forces, with a negative curvature along its mode. DFT relaxations from its two sides gave the structures before and after it. Those could stop at 0.05 eV/Å, so either may be a shelf and no true minimum.", "top_above_the_reactants_eV": {"rev-vdW-DF2": 1.17, "r²SCAN+rVV10": 1.3, "optB88-vdW": 1.23, "RPBE": 1.33, "range": "0.16 eV, 13% of their mean size (0.13 eV without RPBE)"}, "reaction_energy_eV": {"rev-vdW-DF2": 0.42, "r²SCAN+rVV10": 0.44, "optB88-vdW": 0.46, "RPBE": 0.53, "range": "0.11 eV, 24% of their mean size (0.04 eV without RPBE)", "signs": "agree"}, "rates": {"about": "By transition-state theory, at kT/h over the highest in free energy of the top and the two sides, with no tunnelling, diffusion or count of equivalent paths. Where two fragments meet, a constant is per site, and is to be multiplied by both coverages. The adsorbate's atoms vibrate harmonically on a rigid slab, with imaginary modes and those under 50 cm⁻¹ raised to that, which understates the entropy of what is loosely bound.", "°C": [200, 300, 400], "forward": {"rev-vdW-DF2_zero_point_change_to_the_top_eV": -0.17, "rev-vdW-DF2_prefactor_over_the_top_at_300_°C_per_s": "2.2e+12", "log10_rate_constant_per_s": {"rev-vdW-DF2": [1.7, 3.6, 4.9], "r²SCAN+rVV10": [0.2, 2.4, 3.9], "optB88-vdW": [1.1, 3.1, 4.5], "RPBE": [-0.1, 2.1, 3.7], "range": [1.8, 1.5, 1.2], "range_without_RPBE": [1.5, 1.2, 1.0]}}, "backward": {"rev-vdW-DF2_zero_point_change_to_the_top_eV": -0.03, "rev-vdW-DF2_prefactor_over_the_top_at_300_°C_per_s": "4.0e+12", "log10_rate_constant_per_s": {"rev-vdW-DF2": [5.0, 6.3, 7.3], "r²SCAN+rVV10": [3.8, 5.3, 6.4], "optB88-vdW": [4.8, 6.2, 7.1], "RPBE": [4.3, 5.8, 6.8], "range": [1.2, 1.0, 0.9], "range_without_RPBE": [1.2, 1.0, 0.9]}}}, "in_rev-vdW-DF2": {"apart": {"CH2OH*": "C to 1 Si; O to 1 Zr", "CHOH*": "C to 1 Si and 1 Zr; O to 1 Zr", "H*": "H to 1 Si and 1 Zr"}, "along_the_path": {"before": {"eV_against_the_top_on_the_structures_mesh": -0.53, "parting_C1–H2_Å": 1.14, "bonded": "C to 1 Si and 1 Zr; H to 1 Zr; O to 1 Zr"}, "top": {"eV_against_the_top_on_the_structures_mesh": 0.0, "parting_C1–H2_Å": 1.61, "bonded": "C to 1 Si and 1 Zr; H to 1 Zr; O to 1 Zr"}, "after": {"eV_against_the_top_on_the_structures_mesh": -0.53, "parting_C1–H2_Å": 2.65, "bonded": "C to 1 Si and 1 Zr; H to 1 Si and 1 Zr; O to 1 Zr"}}, "at_the_top": {"bonds_to_the_slab_Å": {"C1–Si(s)": [1.92], "C1–Zr(s)": [2.48], "H2–Zr(s)": [2.0], "O4–Zr(s)": [2.33]}, "own_bonds_Å": {"C1–H3": 1.1, "C1–O4": 1.45, "O4–H5": 0.99}, "bader_charge_e": -1.13, "bader_charges_e": {"C1": -0.45, "H2": -0.17, "H3": 0.06, "O4": -1.1, "H5": 0.54}, "work_function_eV": {"clean": 4.95, "with_it": 4.55}, "d_band_centre_of_the_bonded_atoms_when_clean_eV": 1.31, "largest_move_of_a_slab_atom_Å": 0.27, "wavenumbers_cm-1": "1112i 181 243 315 372 530 550 782 891 1003 1126 1231 1475 2957 3292", "structure_Å": "C1 0.00 0.00 0.90; H2 1.56 -0.07 0.51; H3 0.18 0.47 1.88; O4 -0.21 -1.43 1.06; H5 0.64 -1.91 1.23; Zr(s) 1.05 0.99 -1.11; Si(s) -1.58 0.69 0.05; Zr(s) -0.99 -2.15 -1.02"}}, "run_times": ["a search for a fragment's poses with the learned potential PET-MAD (59 atoms): 109 s on 16 vCPUs (AMD EPYC).", "a search for a step's saddles with the learned potential PET-MAD (59 atoms): 722 s on 16 vCPUs (AMD EPYC).", "rev-vdW-DF2 search for a saddle and its ends in our DFT code, with the learned potential PET-MAD choosing the steps (59 atoms): 267 s on 16 vCPUs (AMD EPYC).", "rev-vdW-DF2 relaxation of a slab in our DFT code (54 atoms): 18 s on 16 vCPUs (AMD EPYC).", "rev-vdW-DF2 single point on a slab in our DFT code, with a search for lower electronic states, 3 runs (54 to 59 atoms): 11 to 113 s each on 16 vCPUs (AMD EPYC).", "r²SCAN+rVV10 single point on a slab in our DFT code, with a search for lower electronic states, 2 runs (54 to 59 atoms): 93 to 105 s each on 16 vCPUs (Intel Xeon).", "optB88-vdW single point on a slab in our DFT code, with a search for lower electronic states, 2 runs (54 to 59 atoms): 50 to 94 s each on 16 vCPUs (Intel Xeon).", "RPBE single point on a slab in our DFT code, with a search for lower electronic states, 2 runs (54 to 59 atoms): 15 to 16 s each on 16 vCPUs (AMD EPYC).", "searches for saddles and their ends with a learned potential, and not DFT (59 atoms): 20 s on one shared H100.", "rev-vdW-DF2 force constants of an adsorbate by finite differences in our DFT code (59 atoms): 256 s on 16 vCPUs (AMD EPYC)."]}